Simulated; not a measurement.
{"formula": "BeSiN2", "space_group": "Pna2_1", "property": "the elastic constants, and the bulk, shear and Young's moduli", "method": {"name": "small strains, starting from the crystal as relaxed in LAK", "program": "VASP 6.6.1", "run_in": "LAK", "as_run": ["VASP strained the relaxed crystal, in LAK."], "in_general": "The cell is strained slightly along each independent direction, its atoms are relaxed, and the elastic constants are read from the stresses, in the ground state's own method and magnetic order. The moduli are Hill's means for a dense polycrystal at 0 K. They say how a perfect crystal gives at first, and nothing of when it yields or breaks. Our DFT code, VASP or ABINIT gives the forces and stresses, and our own scripts fit the constants to them. Outside our DFT code they also relax the atoms, and they correct VASP's stress for its cutoff."}, "notes": ["VASP strained the relaxed crystal, in LAK."], "values": {"bulk_modulus_in_GPa": 231, "shear_modulus_in_GPa": 194, "Young's_modulus_in_GPa": 455}, "structure": {"cell": {"a": 4.981, "b": 5.758, "c": 4.685}, "sites": [["Be", "4a", 0.0831, 0.1253, 0], ["Si", "4a", 0.0846, 0.625, -0.0002], ["N", "4a", 0.0855, 0.1289, 0.3805], ["N", "4a", 0.0782, 0.6215, 0.3733]], "relaxed_in": "LAK", "starting_structure": "a measured one from the Crystallography Open Database"}, "notes_on_the_results": {"notes": ["Elastic constants in GPa (atoms relaxed under strains of about 1%, x along a and y in the plane of a and b): C₁₁ = 531, C₁₂ = 115, C₁₃ = 71.1, C₂₂ = 492, C₂₃ = 72.1, C₃₃ = 542, C₄₄ = 174, C₅₅ = 165, C₆₆ = 203.", "A polycrystal, by Hill's mean: bulk modulus 231 GPa, shear modulus 194 GPa, Young's modulus 455 GPa, Poisson's ratio 0.17."]}, "run_times": {"this_calculation": ["The learned potential PET-OMat, finite-difference Hessian to precondition DFT's relaxation, 6 runs (16 atoms): 12 to 15 s each on 4 vCPUs (AMD EPYC), summing to 82 s.", "VASP, LAK relaxation in a fixed cell for the elastic constants, 6 runs (16 atoms, 150 k-points): from 2.1 min (3 steps) to 3.0 min (4 steps) on 16 vCPUs (AMD EPYC), summing to 15 min.", "Together these used 4.1 vCPU-hours."]}}